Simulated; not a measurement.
{"formula": "RbMgAlSb2", "space_group": "C2/m", "property": "spin–orbit splittings at the band edges", "method": {"name": "r²SCAN with spin–orbit coupling", "program": "dft", "known_error": "In our tests on 11 semiconductors with no atom heavier than tellurium, r²SCAN's split-off energies were typically 5% under the measured ones (in Carrier and Wei, arXiv:cond-mat/0403409), while its gaps are usually too narrow, and its spin splittings have had only one test against measurement (Sakano et al., arXiv:1205.3005)."}, "notes": ["The bands, and so the gap, were made self-consistent with spin–orbit coupling, with no atom moved.", "The crystal has an inversion, which with time reversal keeps every level twofold, so no band's spins are split.", "Coordinates of k are in the reciprocal axes of the conventional cell.", "The remaining notes are on the crystal's structure and ground state.", "Without spin–orbit coupling, a narrow gap in r²SCAN+rVV10 of a compound of Sb, Te, Hg or Tl can be too wide as well as too narrow.", "With spin–orbit coupling a gap in r²SCAN+rVV10 is usually too narrow, so it needn't be nearer the real one than the gap without."], "structure": {"cell": {"a": 14.617, "b": 4.474, "c": 11.54, "beta": 121.4}, "sites": [["Rb", "4i", 0.1729, 0, 0.1333], ["Mg", "4i", 0.3539, 0, 0.5788], ["Al", "4i", 0.0333, 0, 0.6835], ["Sb", "4i", 0.1562, 0, 0.5727], ["Sb", "4i", 0.4512, 0, 0.1712]], "relaxed_in": "r²SCAN+rVV10", "starting_structure": "a calculated one from the Alexandria database"}, "values": {"r²SCAN_gap_without_the_coupling_eV": 1.15, "r²SCAN_gap_with_the_coupling_eV": 0.99, "valence_top_at": "Γ", "conduction_bottom_at": "zone-boundary point k = (1, 0, 0)", "valence_spin_splitting_meV": 0, "valence_spin_splitting_coefficient_α_eV_Å": 0, "conduction_spin_splitting_meV": 0, "conduction_spin_splitting_coefficient_α_eV_Å": 0}, "ground_state": {"method": "r²SCAN+rVV10", "program": "dft", "energy_above_hull_meV_per_atom": 32, "magnetic_order": "none"}, "notes_on_the_results": {"notes": ["Without the coupling, neither edge is a threefold level that lies clear of the other bands, so no split-off energy is given."]}, "run_times": {"this_property": ["r²SCAN single point, 2 runs (10 atoms): 4 s (30 k-points) and 7 s (120 k-points) on 4 vCPUs (AMD EPYC).", "r²SCAN single point with band energies (10 atoms, 30 k-points, bands at 82 k-points): 6 s on 16 vCPUs (AMD EPYC).", "r²SCAN single point with band energies, 2 runs (10 atoms, 30 k-points): 6 s (bands at 20 k-points) and 9 s (bands at 50 k-points) on 4 vCPUs (AMD EPYC).", "r²SCAN+SOC single point with band energies (10 atoms, 30 k-points, with a search for the band edges over many further k-points): 16 s on 16 vCPUs (Intel Xeon).", "Together these used 7.6 vCPU-minutes."]}}